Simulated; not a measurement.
{"formula": "PtTiS4", "space_group": "P2/m", "property": "relaxed structure and formation energy", "method": {"name": "r²SCAN+rVV10", "program": "dft", "known_error": "On layered crystals in our tests, it missed measured formation enthalpies by 0.08 eV per atom and volumes by 1.9% on average. Its competing phases and elements may have used any of our builds. Put on one zero, their energies agreed within 0.13 meV per atom in nine of ten, but about one magnetic run in fifty ended in another state."}, "notes": ["A learned potential took the relaxation's first steps, and DFT finished it. No distortion of lower symmetry was looked for, except any that an order of spins or orbitals brings, so the crystal may be unstable against one.", "The values with spin–orbit coupling rest on a further run, with no atom moved. All the others leave it out.", "The hull is built from a list of measured and predicted phases of these elements, in the same method. Most of those were relaxed by a learned potential and then loosely by DFT, which in a few left the potential's cell as it was.", "In our tests the cohesive energies of 22 transition metals missed by 0.4 eV per atom on average, and a compound carries its elements' errors in proportion.", "A label such as S1 counts that element's sites, in the structure's order.", "Our list of phases has no other structure of this formula, so none was compared."], "caution": "Some of these results are doubtful; see the notes after them.", "values": {"formation_energy_eV_per_atom": -0.9, "energy_above_hull_meV_per_atom": 79, "cohesive_energy_eV_per_atom": 4.79, "band_gap_eV": 0.66, "gap_is_direct": false, "least_direct_gap_eV": 0.79, "density_g_per_cm3": 5.32, "volume_Å3_per_atom": 19.33, "magnetic_order": "none", "formation_energy_with_spin_orbit_eV_per_atom": -0.903, "band_gap_with_spin_orbit_eV": 0.67, "least_direct_gap_with_spin_orbit_eV": 0.77, "dimensions_of_bonding": 2, "is_polar": false, "nearest_neighbours_Å": {"Pt–S": 2.39, "Ti–S": 2.43}, "neighbours": {"Pt": "6 S (4 at 2.39 and 2 at 2.41 Å) [PtS₆ octahedron, angles 87 to 93°]", "Ti": "6 S (2 at 2.43 and 4 at 2.44 Å) [TiS₆ octahedron]", "S1": "1 Pt at 2.41 Å and 2 Ti at 2.44 Å", "S2": "2 Pt at 2.39 Å and 1 Ti at 2.43 Å"}, "shortest_distances_of_other_pairs_Å": {"Pt–Ti": 3.4, "Pt–Pt": 3.49, "Ti–Ti": 3.49}, "lowest_mixture_of_other_formulas": [{"formula": "PtS2", "space_group": "P-3m1", "share_of_atoms": 0.5, "formation_energy_eV_per_atom": -0.444, "structure_is_from": "the Materials Project"}, {"formula": "TiS2", "space_group": "P-3m1", "share_of_atoms": 0.5, "formation_energy_eV_per_atom": -1.515, "structure_is_from": "the Materials Project"}], "energy_above_that_mixture_meV_per_atom": 79}, "structure": {"cell": {"a": 5.841, "b": 3.485, "c": 5.698, "beta": 88.66}, "sites": [["Pt", "1a", 0, 0, 0], ["Ti", "1e", 0.5, 0.5, 0], ["S", "2m", 0.3298, 0, 0.2475], ["S", "2n", 0.1619, 0.5, 0.7609]], "relaxed_in": "r²SCAN+rVV10", "before_relaxation": {"source": "a calculated one from the Open Quantum Materials Database", "space_group": "P2/m", "cell": {"a": 5.836, "b": 3.489, "c": 7.167, "beta": 103.92}, "sites": [["Pt", "1a", 0, 0, 0], ["Ti", "1e", 0.5, 0.5, 0], ["S", "2m", 0.3967, 0, 0.204], ["S", "2n", 0.0974, 0.5, 0.8017]]}}, "notes_on_the_results": {"notes": ["With a gap as narrow as this crystal's, r²SCAN+rVV10 can put the wrong valley lowest, as it does in Ge.", "The crystal's relaxation moved far from the starting structure.", "Through its 6 S, Pt shares edges with 2 Pt and 4 Ti. Through its 6 S, Ti shares edges with 4 Pt and 2 Ti.", "The strongest bonds, judged by their lengths, form layers, and the shortest contact between those is S–S at 3.52 Å.", "The formation energy is relative to fcc Pt, ω-Ti (lower in r²SCAN+rVV10 than its usual form) and orthorhombic S₈.", "No lower state came from starting with parallel or opposed spins.", "The band gap is indirect, from Γ to a point near k = (0.23, 0.24, −0.12). The least direct gap lies at Γ. Here k is in the reciprocal axes of the conventional cell.", "At its size, the gap in r²SCAN+rVV10 is typically 20 to 40% too narrow, by our tests, and can be under half the real one."]}, "run_times": {"relaxation_and_ground_state": ["The learned potential PET-MAD, first guess at the structure, which DFT may not use (6 atoms): 15 s on 4 vCPUs (Intel Xeon).", "r²SCAN+rVV10 single point, 6 runs: from 5 s (6 atoms, 108 k-points, light settings) to 9 s (12 atoms, 54 k-points, spin-polarised, light settings) on 4 vCPUs (AMD EPYC), summing to 46 s.", "r²SCAN+rVV10 relaxation, 3 runs (6 atoms): from 6 s (168 k-points, 3 steps) to 10 s (140 k-points, 11 steps) on 16 vCPUs (AMD EPYC), summing to 24 s.", "r²SCAN+rVV10 single point with band energies (6 atoms, 192 k-points, bands at 312 k-points): 7 s on 16 vCPUs (AMD EPYC).", "r²SCAN+rVV10 single point with band energies, 2 runs (6 atoms, 192 k-points): 9 s (bands at 25 k-points) and 11 s (bands at 35 k-points) on 4 vCPUs (AMD EPYC).", "r²SCAN+rVV10+SOC single point with band energies (6 atoms, 90 k-points, bands at 14 k-points): 5 s on 16 vCPUs (AMD EPYC).", "Together these used 15 vCPU-minutes."]}}